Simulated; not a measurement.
{"formula": "Mg2Al4Si5O18", "space_group": "Cccm", "property": "lattice thermal conductivity", "of": {"temperature_K": 300}, "method": {"name": "the phonons' Boltzmann equation with three-phonon, four-phonon and isotope scattering, and wave-like tunnelling between branches, on forces from r²SCAN", "program": "The DFT code, phono3py 4.13 and FourPhonon 1.3, with our own scripts for the force constants", "known_error": "In our test of r²SCAN near 300 K on 44 crystals that are bonded in three dimensions, it lay typically 13% above single crystals' measured values and 50% above polycrystals', and one in ten was off by a factor of 2."}, "notes": ["The crystal is taken as perfectly ordered, and any mixing of its elements on one kind of site, as in a solid solution, would usually lower the conductivity, and greatly if their masses differ widely.", "The conductivity is a mean over directions, for the perfect lattice as it is at 0 K, whether or not that survives to this temperature.", "The force constants were fitted to the forces in 36 randomly displaced supercells, with Born charges found by perturbation theory with r²SCAN.", "The strongest bonds set the cubic forces' share, which says little of a loosely held atom.", "The carriers' medians are weighted by the heat that each mode carries, and that of the free path needn't be the product of the other two. These medians follow whichever modes still carry the heat, so more scattering can raise them.", "Branches are counted from the lowest at each wavevector.", "The phonons' mesh has 90 wavevectors, and a listed mode's share of the heat is that of all its equivalent wavevectors together. The modes nearest Γ also stand for the longer waves that the mesh misses, so their shares, and those of the lowest frequencies, depend on the mesh.", "Tunnelling between branches is in the conductivity, and is left out of the shares of the heat and of the medians.", "An element's sites are numbered in the order in which the structure lists them.", "Wavevectors q are in the reciprocal axes of the conventional cell. After ≡ comes the shortest equivalent one.", "The remaining notes are on the crystal's structure and ground state.", "The gap in r²SCAN is typically 20 to 30% too narrow, by our tests."], "caution": "The crystal's structure or ground state is in some doubt; see the notes after the results.", "structure": {"cell": {"a": 9.721, "b": 17.09, "c": 9.37}, "sites": [["Mg", "8h", 0, 0.1624, 0.25], ["Al", "8k", 0.25, 0.25, 0.25], ["Al", "8l", 0.1916, 0.0508, 0], ["Si", "4a", 0, 0, 0.25], ["Si", "8l", 0.0781, 0.3071, 0], ["Si", "8l", 0.2381, 0.6355, 0], ["O", "8l", 0.0797, 0.6648, 0], ["O", "8l", 0.1851, 0.3774, 0], ["O", "8l", 0.2499, 0.5435, 0], ["O", "16m", 0.0836, 0.0625, 0.1511], ["O", "16m", 0.1028, 0.2524, 0.1413], ["O", "16m", 0.189, 0.1737, 0.3584]], "relaxed_in": "r²SCAN", "starting_structure": "a calculated one from the Materials Project"}, "values": {"conductivity_W_per_m_K": 6.9, "conductivity_by_axis_W_per_m_K": {"a": 5.3, "b": 6.6, "c": 8.8}, "isotopically_pure_conductivity_W_per_m_K": 6.9, "conductivity_in_100_nm_grains_W_per_m_K": 4.1, "conductivity_by_axis_within_one_100_nm_grain_W_per_m_K": {"a": 3.5, "b": 3.6, "c": 5.2}, "frequency_below_which_heat_is_carried_in_100_nm_grains_cm-1": {"50%": 83, "90%": 267}, "percent_of_heat_by_the_lowest_three_branches_in_100_nm_grains": 55, "lattice_thermal_diffusivity_mm2_per_s": 3.6, "isochoric_heat_capacity_MJ_per_m3_K": 1.94, "heat_carriers": {"median_free_path_nm": 80, "median_speed_km_per_s": 4.1, "median_lifetime_ps": 17, "percent_of_heat_capacity_that_carries_half_the_heat": 0.51}, "frequency_below_which_heat_is_carried_cm-1": {"50%": 65, "90%": 204}, "percent_of_heat_by_frequency_cm-1": {"0 to 50": 25, "50 to 100": 50, "100 to 150": 9, "150 to 200": 5, "200 to 250": 5, "250 to 300": 1, "over 300": 5}, "percent_of_heat_by_branch": {"1": 33, "2": 28, "3": 13, "4": 1, "5": 1, "6": 1, "7 to 174": 23}, "modes_that_carry_the_most_heat": [{"branch": 3, "at": "q = (0, 0, 1/5)", "equivalent_wavevectors": 2, "frequency_cm-1": 61, "speed_km_per_s": 8.4, "lifetime_ps": 26, "percent_of_heat": 5.2}, {"branch": 1, "at": "q = (0, 1/3, 1/5)", "equivalent_wavevectors": 4, "frequency_cm-1": 44, "speed_km_per_s": 4.4, "lifetime_ps": 48, "percent_of_heat": 4.7}, {"branch": 1, "at": "q = (0, 0, 1/5)", "equivalent_wavevectors": 2, "frequency_cm-1": 31, "speed_km_per_s": 4.3, "lifetime_ps": 82, "percent_of_heat": 4.4}, {"branch": 1, "at": "q = (0, 1/3, 0)", "equivalent_wavevectors": 2, "frequency_cm-1": 28, "speed_km_per_s": 4.1, "lifetime_ps": 100, "percent_of_heat": 4.3}, {"branch": 2, "at": "q = (0, 1/3, 0)", "equivalent_wavevectors": 2, "frequency_cm-1": 33, "speed_km_per_s": 4.9, "lifetime_ps": 70, "percent_of_heat": 4.2}, {"branch": 2, "at": "q = (0, 0, 1/5)", "equivalent_wavevectors": 2, "frequency_cm-1": 33, "speed_km_per_s": 4.6, "lifetime_ps": 69, "percent_of_heat": 4.1}, {"branch": 1, "at": "q = (1/3, 1/3, 1/5)", "equivalent_wavevectors": 8, "frequency_cm-1": 65, "speed_km_per_s": 4.0, "lifetime_ps": 20, "percent_of_heat": 4.0}, {"branch": 3, "at": "q = (0, 1/3, 1/5)", "equivalent_wavevectors": 4, "frequency_cm-1": 83, "speed_km_per_s": 8.0, "lifetime_ps": 12, "percent_of_heat": 3.9}], "heat_capacity_weighted_anharmonic_linewidth_percent_of_frequency": 1.4, "cubic_forces_at_classical_thermal_displacements_percent_of_harmonic": 13, "four_phonon_percent_of_heat_carrying_phonons_scattering": 8, "tunnelling_percent_of_conductivity": 12}, "measured": ["Measured: thermal conductivity 2.5 W/(m K) (cordierite, 298 K).", "Measured: thermal conductivity 3.2 W/(m K) (cordierite, 293 K).", "Measured: thermal conductivity 3.22 W/(m K) (cordierite).", "Measured: thermal conductivity 4 W/(m K) (cordierite, 298 to 573 K)."], "ground_state": {"method": "r²SCAN", "program": "dft", "energy_above_hull_meV_per_atom": 0, "magnetic_order": "none"}, "notes_on_the_results": {"notes": ["The conductivity would be 9% higher without four-phonon scattering, and unchanged in the relaxation-time approximation.", "Our own correction for the longest sound waves, which phono3py's mesh samples poorly, gives 16% of the conductivity.", "The grains' walls are taken to scatter every phonon. The conductivity in grains includes 0.81 W/(m K) of tunnelling, which was calculated again with the walls' scattering added to the modes' widths. The values by axis within one grain include tunnelling.", "Tunnelling isn't calculated again for the mean values without four-phonon scattering and with one isotope of each element, but is held at 0.81 W/(m K).", "By the fitted force constants, the lowest optical mode at Γ is 92 cm⁻¹, with 68% of its kinetic energy on O (24% on O1 and 16% on O3), 17% on Si and 15% on Al (15% on Al1); and the lowest mode of the waves that double the cell, at the zone-boundary point q = (1, 0, 0) ≡ (0, 1, 0), is 64 cm⁻¹, moving the atoms mostly along c, with 51% of its kinetic energy on O (20% on O5 and 16% on O6), 25% on Si (14% on Si3 and 12% on Si2) and 16% on Al (16% on Al1). A mode can be low because its atoms are heavy, so these shares needn't show which atom is held most loosely.", "A separate calculation of its harmonic spectrum, by frozen waves, found no imaginary mode at its own wavevectors.", "The remaining notes are on the crystal's structure and ground state.", "Learned potentials relaxed some other structures of this formula and put them higher, and DFT didn't calculate them, so one may still be lower."]}, "run_times": {"this_property": ["Drawing of randomly displaced supercells: 7 s on 4 vCPUs (AMD EPYC).", "r²SCAN single point, 40 runs: from 15 s (174 atoms, 2 k-points) to 73 s (290 atoms, 2 k-points) on 16 vCPUs (AMD EPYC), summing to 19 min.", "r²SCAN DFPT permittivity and Born charges with their ground state (58 atoms, 16 k-points, further k-points of its own for the field's response): 41 s on 16 vCPUs (AMD EPYC).", "phono3py and FourPhonon, phonon Boltzmann transport with three-phonon scattering and randomly sampled four-phonon processes, after a fit of force constants to given forces (58 atoms, 90 three-phonon q-points): 18 min on 16 vCPUs (AMD EPYC).", "Together these used 9.9 vCPU-hours."]}}